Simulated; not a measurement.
{"formula": "Cs8Sb2S", "space_group": "Immm", "property": "electric field gradients and quadrupole couplings", "method": {"name": "r²SCAN+rVV10", "program": "dft", "known_error": "In our tests on 74 crystals, 83 quadrupole couplings of various elements lay typically 10% from the measured ones, and within 25% four times in five, though small ones can be far off."}, "notes": ["The gradients are for atoms at rest. Vzz is the tensor's principal value of largest size. A coupling is the size of eQVzz/h, for the isotope's tabulated quadrupole moment Q (Stone, IAEA, INDC(NDS)-0833, 2021). A site's number counts its element's sites in the structure's order.", "Spin–orbit coupling is left out, which can move the gradients at and beside Sb. In our tests it moved some heavy elements' by next to nothing, and Bi's in Bi₂Se₃ by over half.", "The remaining notes are on the crystal's structure and ground state.", "Without spin–orbit coupling, a narrow gap in r²SCAN+rVV10 of a compound of Sb, Te, Hg or Tl can be too wide as well as too narrow."], "caution": "Some of these results are doubtful; see the notes after them.", "structure": {"cell": {"a": 6.321, "b": 8.495, "c": 19.109}, "sites": [["Cs", "4g", 0, 0.2465, 0], ["Cs", "4i", 0, 0, 0.1965], ["Cs", "8l", 0, 0.2498, 0.3603], ["Sb", "4j", 0.5, 0, 0.3234], ["S", "2b", 0, 0.5, 0.5]], "relaxed_in": "r²SCAN+rVV10", "starting_structure": "a calculated one from the Alexandria database"}, "values": {"sites": {"Cs1": {"Vzz_1e21_V_per_m2": 1.18, "asymmetry": 0.67, "isotope": "133Cs", "quadrupole_coupling_size_MHz": 0.098, "highest_NQR_line_MHz": 0.02}, "Cs2": {"Vzz_1e21_V_per_m2": 7.54, "asymmetry": 0.67, "isotope": "133Cs", "quadrupole_coupling_size_MHz": 0.625, "highest_NQR_line_MHz": 0.128}, "Cs3": {"Vzz_1e21_V_per_m2": -5.24, "asymmetry": 0.9, "isotope": "133Cs", "quadrupole_coupling_size_MHz": 0.435, "highest_NQR_line_MHz": 0.085}, "Sb": {"Vzz_1e21_V_per_m2": -5.13, "asymmetry": 0.89, "Vzz_axis": "along a", "isotope": "121Sb", "quadrupole_coupling_size_MHz": 67.3, "highest_NQR_line_MHz": 18.1}, "S": {"Vzz_1e21_V_per_m2": 3.23, "asymmetry": 0.18, "isotope": "33S", "quadrupole_coupling_size_MHz": 5.42, "highest_NQR_line_MHz": 2.73}}}, "ground_state": {"method": "r²SCAN+rVV10", "program": "dft", "energy_above_hull_meV_per_atom": 21, "magnetic_order": "none"}, "notes_on_the_results": {"notes": ["By Löwdin's projections, Sb's p orbital along the axis of Vzz holds 1.30 electrons, and the two across it 1.29 each on average. These counts move charge from anions to cations, so they compare only between sites with like neighbours, and to about 0.03 electron. In our tests an imbalance of under 0.2 electron followed the gradient poorly.", "Where the asymmetry is near 1, Vzz's sign and axis say little.", "The remaining notes are on the crystal's structure and ground state.", "The crystal's relaxation began in space group C2/m with 11 atoms in the primitive cell, and ended within 0.03 Å of the higher symmetry of space group Immm."]}, "run_times": {"this_property": ["r²SCAN+rVV10 single point with electric field gradients (11 atoms, 80 k-points): 14 s on 16 vCPUs (Intel Xeon).", "r²SCAN+rVV10 single point (11 atoms, 80 k-points): 21 s on 16 vCPUs (Intel Xeon).", "Together these used 9.3 vCPU-minutes."]}}